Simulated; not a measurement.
{"formula": "Sr3InRhO6", "space_group": "R-3c", "property": "point defect", "of": {"defect": "F on O's site"}, "method": {"name": "HSE06 supercell at one k-point, with the atoms held where r²SCAN left them after a search in PBEsol, and corrected for its size", "program": "VASP 6.6.1, with our DFT code for the band gap and the permittivities, and pydefect 0.10.1 for the correction"}, "notes": ["Charges from +1 to −3 were calculated, in a supercell of 66 atoms whose images lie 9.6 Å apart. There, at one mean-value k-point, away from Γ, VASP relaxed 20 defect structures with PBEsol, and then, with r²SCAN, the best at each charge that the defect held. A relaxation stops, often at its first step in the second functional, once it is predicted to gain under 4 meV more in the first or 8 meV in the second, and that gain is counted. One that runs out of steps may have up to 50 meV left. The size correction (after Kumagai and Oba) uses a static permittivity of 12.1 to 13.8 by axis.", "The study in r²SCAN has these doubts. A charge more negative than −1 would be unusual for this defect, and isn't counted. Its last electrons may be trapped on the host's atoms beside it. Whether a charge more negative than −1 is stable isn't known, since that turns on an energy that this method can't give. The hybrid ran only on its structures, so a level beside a charge of −2 isn't settled here either.", "Only the nearest neighbours are listed, so longer bonds may be left out.", "The remaining notes are on the crystal's structure and ground state.", "The gap of an oxide of Zn, Cd, In or tetravalent Sn in r²SCAN is often half the real one."], "caution": "Some of these results are doubtful; see the notes after them.", "structure": {"cell": {"a": 9.631, "c": 11.425}, "sites": [["Sr", "18e", 0.3694, 0, 0.25], ["In", "6a", 0, 0, 0.25], ["Rh", "6b", 0, 0, 0], ["O", "36f", 0.0206, 0.1748, 0.385]], "relaxed_in": "r²SCAN", "starting_structure": "a calculated one from the Materials Project"}, "values": {"host_band_gap_eV": 3.32, "stable_charges": [1, 0, -1], "further_charges_may_be_stable": true, "transition_levels": [{"charges": "+1/0", "above_valence_band_eV": 2.2, "below_conduction_band_eV": 1.12}, {"charges": "0/-1", "above_valence_band_eV": 2.95, "below_conduction_band_eV": 0.36}]}, "ground_state": {"method": "r²SCAN", "program": "our DFT code", "energy_above_hull_meV_per_atom": 0, "magnetic_order": "none"}, "notes_on_the_results": {"notes": ["VASP then ran HSE06 on five of the defect's structures and on the perfect cell, with the atoms held. Those are the states that were stable in r²SCAN or might become so, and the hybrid hasn't tested any other charge. The valence-band top is the perfect cell's highest level, moved by r²SCAN's step from its k-point to the true top, and the gap of 3.3 eV is HSE06's by our DFT code.", "As the Fermi level rises through the gap, the defect's charge seems to go from +1 to 0, then −1, then −2. (+1/0) lies 2.20 eV above the valence-band top and 1.12 eV below the conduction-band bottom. (0/−1) lies 2.95 eV above the valence-band top and 0.36 eV below the conduction-band bottom. (−1/−2) isn't settled, and came out 3.05 eV above the valence-band top and 0.27 eV below the conduction-band bottom.", "Counting from the valence-band top, the study from r²SCAN's energies, in the same gap, has (+1/0) at 2.30 eV; (0/−1) at 2.72 eV; (−1/−2) at 3.11 eV. Not all of that study's levels are settled.", "At a charge of +1, it has 1 Rh at 2.14 Å, 1 In at 2.46 Å and 4 Sr at 2.55 to 2.78 Å, where O had 1 Rh at 2.06 Å, 1 In at 2.22 Å and 4 Sr at 2.51 to 2.69 Å. At a charge of 0, with one unpaired electron and 80% of the atoms' spin on one Rh, it has 4 Sr at 2.36 to 2.84 Å, 1 Rh at 2.41 Å and 1 In at 2.43 Å, where O had 1 Rh at 2.06 Å, 1 In at 2.22 Å and 4 Sr at 2.51 to 2.69 Å, and lies 0.4 Å off the site. At a charge of −1, it has 3 Sr at 2.27 to 2.45 Å, 3 O at 2.46 to 2.74 Å and 1 In at 2.53 Å, where O had 1 Rh at 2.06 Å, 1 In at 2.22 Å and 4 Sr at 2.51 to 2.69 Å (of which 1 Sr is now 3.69 Å away, 1 In is now 3.44 Å away and 1 Rh is now 3.17 Å away), and lies 1.5 Å off the site. At a charge of −2, with one unpaired electron and 63% of the atoms' spin on one Rh, it has 3 Sr at 2.26 to 2.48 Å, 1 In at 2.37 Å and 3 O at 2.45 to 2.69 Å, where O had 1 Rh at 2.06 Å, 1 In at 2.22 Å and 4 Sr at 2.51 to 2.69 Å (of which 1 Sr is now 3.77 Å away, 1 In is now 3.49 Å away and 1 Rh is now 3.30 Å away), and lies 1.7 Å off the site.", "That near the conduction-band bottom, and at so high a charge, (−1/−2) may not lie in the gap at all, given the error of the correction for the cell's size.", "In the study in r²SCAN, the last electron at a charge of −1 is bound hardly more deeply, if at all, than one that traps itself in the perfect crystal, which gains 0.55 eV with its self-interaction avoided. So it may belong or pass to the host, and that charge may not be stable. In such a compound of Rh, HSE06's gap may be too wide as well as too narrow, and the levels' depths err with it."], "on_the_method": {"known_error": "Twenty donors' levels were 0.13 eV from measured ones on average, but the eight deeper than 0.1 eV were 0.3 off and the worst 1.2."}}, "run_times": {"this_property": ["Our DFT code, r²SCAN single point (22 atoms, 32 k-points): 10 s on 4 vCPUs (AMD EPYC).", "Our DFT code, HSE06 single point (22 atoms, 32 k-points): 38 s on 16 vCPUs (AMD EPYC).", "Our DFT code, r²SCAN single point with band energies (22 atoms, 54 k-points, bands at 4 k-points): 15 s on 4 vCPUs (AMD EPYC).", "Our DFT code, r²SCAN DFPT Γ-point phonons, permittivity and Born charges with their ground state (22 atoms, 54 k-points, further k-points of its own for the field's response): 60 s on 16 vCPUs (AMD EPYC).", "pydefect, finite-size charge corrections, 25 runs: 2 to 3 s each on 4 vCPUs (AMD EPYC), summing to 53 s.", "Its runs, timed or not, include those on the perfect crystal, and the semilocal search for the defect's structures."]}}